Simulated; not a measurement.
{"formula": "GeSi", "space_group": "F-43m", "property": "point defect", "of": {"defect": "interstitial W"}, "method": {"name": "r²SCAN supercell at one k-point, searched from several starting structures in PBEsol, corrected for its size, and set against HSE06's band edges, with the energies of the states that are stable or nearly so from a larger supercell of 128 atoms", "program": "VASP 6.6.1, with our DFT code for the band edges and the permittivity, and pydefect 0.10.1 for the correction", "known_error": "Twenty-nine levels of Ti to Cu, nearly all in tetrahedral semiconductors, were 0.2 eV from measured ones on average, but both in gaps of over 3.5 eV were 0.8 too high; formation energies were 0.5 eV off for Schottky and Frenkel pairs, nearly all in halides, and a like calculation of neutral oxygen vacancies was 0.8 eV off; those tests had no larger supercell and no 4d or 5d guest."}, "notes": ["Where W has a partly filled d or f shell, its levels are less sure, since r²SCAN misplaces such a shell.", "Spin–orbit coupling is left out, though it is strong in the 5d shell of W, so any level or spin that involves that shell is less sure."], "caution": "Some of these results are doubtful; see the notes after them.", "values": {"host_band_gap_eV": 1.1, "stable_charges": [1, 0], "transition_levels": [{"charges": "+1/0", "above_valence_band_eV": 0.37, "below_conduction_band_eV": 0.73}], "formation_energy_with_fermi_level_at_valence_band_top_eV": {"+3": 5.21, "+2": 4.72, "+1": 4.48, "0": 4.84, "-1": 6.28}, "formation_energy_with_fermi_level_in_mid_gap_eV": 4.84, "growth_for_these_energies": {"favours_the_defect": "most", "chemical_potentials_from_elements_at_0_K_eV": {"W": -0.94}, "in_equilibrium_with": ["the phases into which the crystal would decompose, in its place", "elemental Si", "solid WSi₂ from the Materials Project"]}, "unpaired_electrons": {"+1": 1, "0": 0}, "capture_of_a_carrier": {"charge_before": 1, "captures": "electron", "zero_phonon_line_eV": 0.73, "relaxation_energy_eV": 0.1, "mean_phonon_energy_meV": 31, "huang_rhys_factor": 3.1, "classical_barrier_to_nonradiative_capture_eV": 1.04, "emission_peak_if_radiative_eV": 0.63, "emission_width_at_300_K_eV": 0.18}}, "structure": {"cell": {"a": 5.545}, "sites": [["Ge", "4a", 0, 0, 0], ["Si", "4c", 0.25, 0.25, 0.25]], "relaxed_in": "r²SCAN", "starting_structure": "a calculated one from the Materials Project"}, "ground_state": {"method": "r²SCAN", "program": "our DFT code", "energy_above_hull_meV_per_atom": 13, "magnetic_order": "none"}, "notes_on_the_results": {"notes": ["Charges from +4 to −2 were calculated, in a supercell of 54 atoms whose images lie 11.8 Å apart. There, at one mean-value k-point, away from Γ, VASP relaxed 23 defect structures with PBEsol, and then, with r²SCAN, the best at each charge that the defect held. A relaxation stops, often at its first step in the second functional, once it is predicted to gain under 4 meV more in the first or 8 meV in the second, and that gain is counted. One that runs out of steps may have up to 50 meV left. The size correction (after Kumagai and Oba) uses a static permittivity of 13.0.", "Aligned by the mean electrostatic potential, HSE06's valence-band top lies 0.20 eV below r²SCAN's, and its conduction-band bottom 0.13 eV above r²SCAN's, whose gap is 0.78 eV with the supercell's settings. Unless it is said below, a deep level stays put while those edges move, so its depth changes by that edge's shift.", "With r²SCAN, VASP also relaxed the states that are stable or nearly so in a larger supercell, of 128 atoms whose images lie 15.7 Å apart, and corrected them likewise. That changed their energies by 0.00 eV at +2, +0.06 eV at +1 and +0.01 eV at 0. The results include those changes, while the structures, the relaxation that follows a capture and any other state's energy are the first cell's. Counting from the valence-band top, the first cell alone gave (+1/0) at 0.42 eV.", "No negative state was found to be stable in the gap (though the crossing (0/−1) lies only 0.34 eV inside the conduction band).", "At a charge of +1, with one unpaired electron and 51% of the atoms' spin on one W, it has 4 Si at 2.41 to 2.52 Å and 6 Ge at 2.79 to 2.86 Å. At a charge of 0, it has 4 Si at 2.41 to 2.48 Å and 6 Ge at 2.81 to 2.86 Å.", "These energies put the crystal 13 meV per atom above its competing phases of other formulas, which is within the functional's error, so it is taken as level with them, which narrows the chemical potentials' range or fixes them. From its element at 0 K, whatever else that would form, it costs 0.94 eV less.", "At a charge of +1 the defect can capture an electron from the conduction-band bottom, which frees 0.73 eV. The atoms then move, by 1.5 amu^½ Å in mass-weighted distance, and give 0.10 eV to phonons, so the emission peaks at 0.63 eV. By the forces that set off that motion, the phonons' mean energy is 31 meV, and so the Huang–Rhys factor is 3.1. That makes the band 0.13 eV wide at half its height in the cold, and 0.18 eV at 300 K. The two states' parabolas cross 1.0 eV up, which is the classical barrier to capture without light. Any error in HSE06's gap passes into these energies. Stiff modes rule the phonons' mean energy, so the Huang–Rhys factor is a lower bound. This isn't the light of a transition within W's own d or f shells, which wasn't calculated. In our tests in GaN, this method's emission peaks were 0.15 to 0.9 eV too low.", "These numbers aren't settled, and are only for information. With the Fermi level at the valence-band top, the formation energy came out at 6.44 eV at a charge of +4.", "With the Fermi level at the valence-band top, the formation energy is 8.06 eV at a charge of −2. By these runs that charge is never stable, and in a larger cell the defect may not keep it.", "At a charge of +3, +2 and −1, where it isn't stable, the last carriers may be the band's own, which only so small a cell holds near the defect. The size correction reaches 1.5 eV in the first supercell, so the energy at a charge of +3 is less sure. Each charge's spin was chosen at a k-point that splits degenerate levels, and in PBEsol unless another came close there, so a higher one may be the true one. Only its likeliest places were calculated, so a lower one may have been missed. Only the nearest neighbours are listed, so longer bonds may be left out.", "Another form of this crystal is 5 meV per atom lower, so this one may be unstable to a distortion that this supercell can't hold.", "The functionals r²SCAN, HSE06 and DD-RSH-CAM agree that this defect can turn positive (a donor level), but not on its charges: in r²SCAN it is stable at a charge of +1 and 0; in HSE06 and DD-RSH-CAM at +2, +1 and 0. A level counts here however deep it is, and needn't dope the crystal. Of the levels that can be compared, (+1/0) differs most: r²SCAN, HSE06 and DD-RSH-CAM put it 34%, 41% and 41% of the way up their gaps, and differ by 7% of the gap. These results aren't independent: each hybrid starts from r²SCAN's structures and spins and tries no other charge, and r²SCAN takes HSE06's band edges.", "Across a series of dopants between the atoms in this crystal, r²SCAN and HSE06 agree on the trend of the levels that both give as values. Among 7 dopants, 25 pairs of those levels have the same charges and lie at least 5% of the gap apart in some functional, and both put 25 of these pairs in the same order. That leaves out any level that one of them doesn't settle, on which they may agree less. On whether a dopant can turn positive, negative, both or neither anywhere in the gap, they agree for 14 of the 14 whose stable charges both give. DD-RSH-CAM has too few of those levels to be compared.", "The remaining notes are on the crystal's structure and ground state.", "At its size, the gap in r²SCAN is typically 20 to 40% too narrow, by our tests, and can be under half the real one."]}, "run_times": {"this_property": ["Our DFT code, r²SCAN single point (2 atoms, 6×6×6 k-mesh): 2 s on 4 vCPUs (AMD EPYC 9R05).", "Our DFT code, HSE06 single point with band energies (2 atoms, 7×7×7 k-mesh, bands at 3 k-points): 6 s on 16 vCPUs (AMD EPYC).", "Our DFT code, r²SCAN single point with band energies (2 atoms, 432 k-points, bands at 4 k-points): 3 s on 4 vCPUs (Intel Xeon 6975P-C).", "Our DFT code, r²SCAN DFPT Γ-point phonons, permittivity and Born charges with their ground state (2 atoms, 7×7×7 k-mesh, 10×10×10 k-mesh for the density and further k-points of its own for the field's response): 12 s on 4 vCPUs (Intel Xeon 6975P-C).", "pydefect, finite-size charge corrections, 31 runs: 2 to 3 s each on 4 vCPUs, summing to 79 s.", "Its runs, timed or not, include those on the perfect crystal, and any on an element, but not those behind its hull of competing phases."]}}